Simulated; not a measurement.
{"formula": "CsYAuTe3", "space_group": "Cmcm", "property": "Bader charges", "method": {"name": "r²SCAN+rVV10, with Bader's analysis of the density", "program": "our DFT code", "known_error": "In our tests on over 100 crystals, our DFT code's and VASP's mean charges of an element differed by 0.01 e in the median, and by about 0.3 e at most, in perchlorates, where our DFT code's match a calculation with all the electrons."}, "notes": ["Sites are numbered by element in the order of the structure's list, and are given only where an element's atoms differ by 0.05 e or more.", "A Bader charge is not an oxidation state: in a salt it's usually smaller, and in an alloy it also counts how the atoms share the space.", "Our own script averages the atoms' charges, and gives any maximum of the density on a bond between two like atoms of a non-metal or metalloid to those atoms.", "Electrons between the atoms, as in an electride, count as an atom's unless the density has a maximum there.", "The values leave out spin–orbit coupling."], "structure": {"cell": {"a": 4.218, "b": 17.435, "c": 11.331}, "sites": [["Cs", "4c", 0, 0.2488, 0.25], ["Y", "4a", 0, 0, 0], ["Au", "4c", 0, 0.536, 0.25], ["Te", "4c", 0, 0.9325, 0.25], ["Te", "8f", 0, 0.3761, 0.5496]], "relaxed_in": "r²SCAN+rVV10", "starting_structure": "a calculated one from the Open Quantum Materials Database"}, "values": {"mean_charges_e": {"Cs": 0.77, "Y": 1.83, "Au": -0.4, "Te": -0.74}, "charges_of_unlike_sites_e": {"Te1": -0.55, "Te2": -0.83}, "mean_basin_volumes_Å3": {"Cs": 38.0, "Y": 15.9, "Au": 26.4, "Te": 42.7}}, "ground_state": {"method": "r²SCAN+rVV10", "program": "our DFT code", "energy_above_hull_meV_per_atom": 50, "magnetic_order": "none"}, "run_times": {"this_property": ["Our DFT code, r²SCAN+rVV10 single point with Bader charges (12 atoms, 240 k-points): 22 s on 16 vCPUs (Intel Xeon)."]}}